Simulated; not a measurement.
{"formula": "Sc2Cu2Ag", "space_group": "P4/mbm", "property": "plasma frequency and Fermi velocity", "method": {"name": "r²SCAN", "program": "The DFT code and BoltzTraP2 26.3.1", "known_error": "In our tests on 28 metals, its plasma frequencies missed the measured ones by 13% in the median and were mostly too high, most of all in the magnets Fe and FeSn, at 1.7 and 2.6 times the measured."}, "notes": ["BoltzTraP2 interpolated the bands from 770 irreducible k-points. The sums over the Fermi surface are at 300 K, without spin–orbit coupling. The plasma frequency is Drude's, unscreened. All electrons are taken to have one mean free path λ, which isn't calculated. Correlations that make electrons heavier are left out."], "values": {"plasma_frequency_eV": 3.64, "rms_fermi_velocity_1e5_m_per_s": 3.41, "resistivity_times_mean_free_path_1e-16_ohm_m2": 14.5, "lowest_plasma_frequency_eV": 3.27, "highest_plasma_frequency_eV": 4.3, "resistivity_times_mean_free_path_along_best_axis_1e-16_ohm_m2": 11.7, "resistivity_times_mean_free_path_along_worst_axis_1e-16_ohm_m2": 16.4}, "structure": {"cell": {"a": 7.139, "c": 3.371}, "sites": [["Sc", "4g", 0.1715, 0.6715, 0], ["Cu", "4h", 0.3763, 0.8763, 0.5], ["Ag", "2b", 0, 0, 0.5]], "relaxed_in": "r²SCAN", "starting_structure": "a calculated one from the Alexandria database"}, "ground_state": {"method": "r²SCAN", "program": "dft", "energy_above_hull_meV_per_atom": 32, "magnetic_order": "none"}, "notes_on_the_results": {"notes": ["The plasma frequency is 3.27 eV in the ab plane and 4.30 along c, with a root mean square of 3.64. On their own k-mesh, these sums have 0.75 states per eV and atom at the Fermi level.", "The resistivity times λ is 16.4 × 10⁻¹⁶ Ω m² in the ab plane and 11.7 along c, with a harmonic mean of 14.5."]}, "run_times": {"this_property": ["r²SCAN single point with band energies (10 atoms, 252 k-points, bands at 60 k-points): 19 s on 4 vCPUs (AMD EPYC).", "r²SCAN single point with band energies, 6 runs (10 atoms, 252 k-points): from 10 s (bands at 130 k-points) to 22 s (bands at 770 k-points) on 16 vCPUs (AMD EPYC), summing to 83 s.", "BoltzTraP2, band interpolation and Boltzmann transport, 4 runs (10 atoms): from 5 s (8 bands, 60 irreducible k-points) to 10 s (10 bands, 770 irreducible k-points) on 4 vCPUs (AMD EPYC), summing to 27 s.", "Together these used 25 vCPU-minutes."]}}